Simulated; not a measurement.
{"formula": "MgCdO2", "space_group": "R-3m", "property": "point defect", "of": {"defect": "Tb on Cd's site"}, "method": {"name": "HSE06 supercell at one k-point, with the atoms held where r²SCAN left them after a search in PBEsol, and corrected for its size, with the 4f electrons of Tb held in the core, as many as Tb³⁺ has", "program": "VASP 6.6.1, with our DFT code for the band gap and the permittivities, and pydefect 0.10.1 for the correction", "known_error": "This sort of defect wasn't checked systematically, but donors' levels deeper than 0.1 eV were 0.3 eV from measured ones on average, and anion vacancies' 0.5 eV; any level at which the 4f shell of Tb gains or loses an electron is missing, and so is any charge that needs one."}, "notes": ["Charges from +1 to −1 were calculated, in a supercell of 72 atoms whose images lie 9.5 Å apart. There, at one mean-value k-point, away from Γ, VASP relaxed nine defect structures with PBEsol, and then, with r²SCAN, the best at each charge that the defect held. A relaxation stops, often at its first step in the second functional, once it is predicted to gain under 4 meV more in the first or 8 meV in the second, and that gain is counted. One that runs out of steps may have up to 50 meV left. The size correction (after Kumagai and Oba) uses a static permittivity of 13.5 to 14.9 by axis.", "Only the nearest neighbours are listed, so longer bonds may be left out.", "The remaining notes are on the crystal's structure and ground state.", "The gap of an oxide of Zn, Cd, In or tetravalent Sn in r²SCAN is often half the real one."], "caution": "Some of these results are doubtful; see the notes after them.", "values": {"host_band_gap_eV": 2.93, "stable_charges": [1, 0], "transition_levels": [{"charges": "+1/0", "above_valence_band_eV": 2.92, "below_conduction_band_eV": 0.02, "kind": "shallow donor"}]}, "structure": {"cell": {"a": 3.139, "c": 15.717}, "sites": [["Mg", "3a", 0, 0, 0], ["Cd", "3b", 0, 0, 0.5], ["O", "6c", 0, 0, 0.2604]], "relaxed_in": "r²SCAN", "starting_structure": "a calculated one from the Open Quantum Materials Database"}, "ground_state": {"method": "r²SCAN", "program": "our DFT code", "energy_above_hull_meV_per_atom": 59, "magnetic_order": "none"}, "notes_on_the_results": {"notes": ["VASP then ran HSE06 on two of the defect's structures and on the perfect cell, with the atoms held. Those are the states that were stable in r²SCAN or might become so, and the hybrid hasn't tested any other charge. The valence-band top is the perfect cell's highest level, moved by r²SCAN's step from its k-point to the true top, and the gap of 2.9 eV is HSE06's by our DFT code.", "As the Fermi level rises through the gap, the defect's charge goes from +1 to 0. (+1/0) is shallow: no deeper state of its electron was found, and a hydrogen-like model with a calculated band mass of 0.26 free-electron masses binds it by roughly 0.017 eV. No negative state was found to be stable in the gap.", "Counting from the valence-band top, the study from r²SCAN's energies, in the same gap, has (+1/0) shallow, about 0.017 eV from the conduction-band bottom by a hydrogen-like model.", "At a charge of +1, it has 6 O at 2.28 Å, where Cd had 6 O at 2.34 Å.", "In HSE06 some of the charge is in a band at a charge of 0, so that state is left out.", "The 4f electrons of Tb are held in the core, so any band edge, level or trapping that they would bring is left out. At a charge of −1 the extra electrons spread widely from each of the search's usual starting structures that settled in PBEsol, whose conduction band lies too low. So three distorted starting structures were relaxed again at a k-point where that band lies 1.01 eV higher. None gave a settled structure with those electrons localised in the gap. A DX centre isn't ruled out.", "These further numbers aren't settled. A state at a charge of 0 isn't counted, since some of the charge is in a band. If it is counted, then by HSE06's own states, at +1 and 0, (+1/0) lies 0.61 eV inside the conduction band. The energy of so spread an electron depends on the cell. At its one k-point, the perfect crystal's lowest empty level lies 0.84 eV above the conduction-band bottom, and the electron gains up to 0.16 eV by exchange with itself.", "A shallow level's depth isn't the hybrid's own, since the model takes its mass and permittivity from the study in r²SCAN. HSE06 often makes so wide a gap too narrow, by a few tenths of an eV or, in the widest, by over 2 eV, so levels may lie further from one edge or both than is given, and one just inside the true gap may be missed."]}, "run_times": {"this_property": ["Our DFT code, r²SCAN single point (4 atoms, 256 k-points): 2 s on 4 vCPUs (Intel Xeon 6975P-C).", "Our DFT code, HSE06 single point with band energies (4 atoms, 256 k-points, bands at 2 k-points): 16 s on 16 vCPUs (AMD EPYC).", "Our DFT code, r²SCAN single point with band energies (4 atoms, 500 k-points, bands at 4 k-points): 9 s on 4 vCPUs (Intel Xeon Platinum 8124M).", "Our DFT code, r²SCAN DFPT Γ-point phonons, permittivity and Born charges with their ground state (4 atoms, 432 k-points, further k-points of its own for the field's response): 20 s on 4 vCPUs (Intel Xeon 6975P-C).", "pydefect, finite-size charge corrections, 9 runs: 2 to 3 s each on 4 vCPUs, summing to 19 s.", "Its runs, timed or not, include those on the perfect crystal, and the semilocal search for the defect's structures."]}}